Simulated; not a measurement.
{"series": "Selective deposition: SnCl₄ [tin tetrachloride] on each surface", "what_changes": "the surface", "about": "These values are gathered from the members' own records, and the series may have further members that aren't given here. A pair of members is compared in the methods that have both. The methods disagree on it if two put it in opposite orders, each by more than any stated margin, and it's otherwise too close to tell if one is within that margin. Signs are counted likewise. A percentage is null where the mean size is within the margin. Agreement between methods doesn't show that they're right.", "quantities": [{"quantity": "the whole molecule's adsorption energy, in eV", "methods_and_checks": ["Plane-wave PAW DFT on slabs in the DFT code. Learned potentials proposed the structures, r²SCAN+rVV10 converged them, and any other method is a single point on those. Energies have no zero-point terms. The fastest of the searched reactions is taken for each member, by transition-state theory at 250 °C and 10 Pa, so its sort can change along the series. No rate can exceed the gas's collisions with a site. A star marks what is bound to the surface, and an amorphous face is one small patch, whose sites may not be typical. A product can fall back until its by-product leaves, or until a further step uses it up, which is assumed to take a second. An H atom that splits off an arriving molecule on a metal is assumed not to return. This method's transition states missed our check against measurements: r²SCAN+rVV10 put 18 of 19, mostly of small molecules on silicon and metals, lower against the gas than experiments do, and was off by 0.38 eV on average (76% of their mean size, or 3.7 decades in a rate at 250 °C), and rev-vdW-DF2 by 0.30 eV (59%). A second check judged r²SCAN+rVV10's mean errors by pass marks that we fixed beforehand. Its measurements are mostly of small molecules, and its desorptions mostly of weakly bound ones, near 200 K. The 55 free-energy barriers to desorption from metals were 22% off, mostly too high, which passes, but is no better than guessing one value for all (rev-vdW-DF2 was 30% off, mostly too low, and misses). Without Au and Ag r²SCAN+rVV10's error is 32%, which would miss. The 31 on bare oxides and graphite were 18% off, which passes (rev-vdW-DF2 was 29% off, and misses). The 20 prefactors of desorption were 1.5 decades off, mostly too high, which only just passes, but is no better than guessing one value for all. The 16 free-energy barriers to a first reaction on metals were 26% off, mostly too low, which misses (rev-vdW-DF2 was 26% off, mostly too low, and misses). The 14 free-energy barriers to a layer's decomposition on metals were 51% off, mostly too high, which misses, and is no better than guessing one value for all (rev-vdW-DF2 was 50% off, and misses). The worst was four times too high, in a perfect layer that left its fragments no free site, and 3 more layers gave no value. The 10 chances that a precursor reacts at a collision were 4.2 decades off, too high in 8, which misses, and is no better than guessing one value for all (rev-vdW-DF2 was 4.0 decades off, too high in 8, and misses). About half of those references are our estimates from the dose that saturates a face, whereas the calculation is for its best site. The 12 chances that H₂ or CH₄ reacts at a collision with a metal were 1.6 decades off, too high in 12, which passes (rev-vdW-DF2 was 1.0 decades off, too high in 10, and passes). The 43 full layers' densities were 27% off, which misses. On metals the outcome was right for 42 of 43 molecules that react on heating, and 18 of 27 that leave whole, which misses. Another 5 of its slowest cases hadn't ended. No rate was checked for a precursor of Mo, Ru or Hf, on a native oxide, or for any precursor on a layer. These are calculated steps on ideal slabs, and no forecast of whether or where a film grows, even where the methods agree. A rule that we built on such steps called 22 of 50 published cases of selective deposition rightly (44%), where always saying “no selectivity” gets 25."], "members": [{"member": "Ge(100)-(2×1), with one H on each dimer atom", "note": "Our H-terminated Ge(100) is taken to keep all its H, but a dimer's loss of H₂ costs only 1.3 eV on average in r²SCAN+rVV10. So a hot face has some bare dimers, whose reactions are left out, and can outweigh those that are given.", "r²SCAN+rVV10": -0.45, "rev-vdW-DF2": -0.37, "optB88-vdW": -0.53, "HSE06-D3(BJ)": -0.64}, {"member": "Si(100)-(2×1), with one Cl on each dimer atom", "r²SCAN+rVV10": -0.33, "rev-vdW-DF2": -0.29, "optB88-vdW": -0.44, "HSE06-D3(BJ)": -0.41, "ωB97M-V": -0.37}, {"member": "Si(100)-(2×1), with one H on each dimer atom", "note": "Our H-terminated Si(100) is taken to keep all its H, but a dimer's loss of H₂ costs only 2.2 eV on average in r²SCAN+rVV10. So a hot face has some bare dimers, whose reactions are left out, and can outweigh those that are given.", "r²SCAN+rVV10": -0.38, "rev-vdW-DF2": -0.36, "optB88-vdW": -0.5, "HSE06-D3(BJ)": -0.57, "ωB97M-V": -0.51}, {"member": "Si(110), with one H on each top Si atom", "r²SCAN+rVV10": -0.35, "rev-vdW-DF2": -0.34, "optB88-vdW": -0.48, "HSE06-D3(BJ)": -0.49, "ωB97M-V": -0.43}, {"member": "amorphous Al₂O₃ with 7.2 OH per nm²", "r²SCAN+rVV10": -1.61, "rev-vdW-DF2": -1.24, "optB88-vdW": -1.49, "HSE06-D3(BJ)": -1.65, "ωB97M-V": -1.64}, {"member": "amorphous HfO₂ with 6.7 OH per nm²", "r²SCAN+rVV10": -2.24, "rev-vdW-DF2": -1.75, "optB88-vdW": -1.96, "HSE06-D3(BJ)": -2.29, "ωB97M-V": -2.18}, {"member": "amorphous SiO₂ with 4.1 OH per nm²", "r²SCAN+rVV10": -0.7, "rev-vdW-DF2": -0.6, "optB88-vdW": -0.87, "HSE06-D3(BJ)": -0.83, "ωB97M-V": -0.75}, {"member": "amorphous Si₂N₂O with 1.7 NH₂, 3.4 OH and 3.4 NH per nm²", "r²SCAN+rVV10": -1.39, "rev-vdW-DF2": -1.11, "optB88-vdW": -1.29, "HSE06-D3(BJ)": -1.36, "ωB97M-V": -1.32}, {"member": "amorphous Si₃N₄ with 4.3 NH₂ and 4.3 NH per nm²", "r²SCAN+rVV10": -1.61, "rev-vdW-DF2": -1.39, "optB88-vdW": -1.59, "HSE06-D3(BJ)": -1.71, "ωB97M-V": -1.56}, {"member": "bare Si(100), with buckled dimers (p(2×2))", "note": "The search for poses also met a reacted state (SnCl₄ → SnCl₂* + Cl* + Cl*) at about -5.5 eV in r²SCAN+rVV10, below the bound molecule and every product on the surface that is given. No path to it is given, so the molecule may be held more firmly than these values and rates suggest.", "r²SCAN+rVV10": -0.48, "rev-vdW-DF2": -0.58, "optB88-vdW": -0.73, "HSE06-D3(BJ)": -0.62}, {"member": "dried amorphous SiO₂, with strained, exposed Si and 1.4 free OH per nm²", "r²SCAN+rVV10": -0.89, "rev-vdW-DF2": -0.7, "optB88-vdW": -0.94, "HSE06-D3(BJ)": -0.97, "ωB97M-V": -0.91}, {"member": "methylated amorphous SiO₂ (a model of SiOCH), with 2.8 Si–CH₃ and 1.4 OH per nm²", "r²SCAN+rVV10": -0.58, "rev-vdW-DF2": -0.44, "optB88-vdW": -0.66, "HSE06-D3(BJ)": -0.67, "ωB97M-V": -0.61}]}, {"quantity": "the energy of the fastest reaction's top, from the reactants, in eV", "methods_and_checks": ["Plane-wave PAW DFT on slabs in the DFT code. Learned potentials proposed the structures, r²SCAN+rVV10 converged them, and any other method is a single point on those. Energies have no zero-point terms. The fastest of the searched reactions is taken for each member, by transition-state theory at 250 °C and 10 Pa, so its sort can change along the series. No rate can exceed the gas's collisions with a site. A star marks what is bound to the surface, and an amorphous face is one small patch, whose sites may not be typical. A product can fall back until its by-product leaves, or until a further step uses it up, which is assumed to take a second. An H atom that splits off an arriving molecule on a metal is assumed not to return. This method's transition states missed our check against measurements: r²SCAN+rVV10 put 18 of 19, mostly of small molecules on silicon and metals, lower against the gas than experiments do, and was off by 0.38 eV on average (76% of their mean size, or 3.7 decades in a rate at 250 °C), and rev-vdW-DF2 by 0.30 eV (59%). A second check judged r²SCAN+rVV10's mean errors by pass marks that we fixed beforehand. Its measurements are mostly of small molecules, and its desorptions mostly of weakly bound ones, near 200 K. The 55 free-energy barriers to desorption from metals were 22% off, mostly too high, which passes, but is no better than guessing one value for all (rev-vdW-DF2 was 30% off, mostly too low, and misses). Without Au and Ag r²SCAN+rVV10's error is 32%, which would miss. The 31 on bare oxides and graphite were 18% off, which passes (rev-vdW-DF2 was 29% off, and misses). The 20 prefactors of desorption were 1.5 decades off, mostly too high, which only just passes, but is no better than guessing one value for all. The 16 free-energy barriers to a first reaction on metals were 26% off, mostly too low, which misses (rev-vdW-DF2 was 26% off, mostly too low, and misses). The 14 free-energy barriers to a layer's decomposition on metals were 51% off, mostly too high, which misses, and is no better than guessing one value for all (rev-vdW-DF2 was 50% off, and misses). The worst was four times too high, in a perfect layer that left its fragments no free site, and 3 more layers gave no value. The 10 chances that a precursor reacts at a collision were 4.2 decades off, too high in 8, which misses, and is no better than guessing one value for all (rev-vdW-DF2 was 4.0 decades off, too high in 8, and misses). About half of those references are our estimates from the dose that saturates a face, whereas the calculation is for its best site. The 12 chances that H₂ or CH₄ reacts at a collision with a metal were 1.6 decades off, too high in 12, which passes (rev-vdW-DF2 was 1.0 decades off, too high in 10, and passes). The 43 full layers' densities were 27% off, which misses. On metals the outcome was right for 42 of 43 molecules that react on heating, and 18 of 27 that leave whole, which misses. Another 5 of its slowest cases hadn't ended. No rate was checked for a precursor of Mo, Ru or Hf, on a native oxide, or for any precursor on a layer. These are calculated steps on ideal slabs, and no forecast of whether or where a film grows, even where the methods agree. A rule that we built on such steps called 22 of 50 published cases of selective deposition rightly (44%), where always saying “no selectivity” gets 25."], "members": [{"member": "Ge(100)-(2×1), with one H on each dimer atom", "note": "Ge–H* + SnCl₄ → Ge–Cl* + SnHCl₃. Our H-terminated Ge(100) is taken to keep all its H, but a dimer's loss of H₂ costs only 1.3 eV on average in r²SCAN+rVV10. So a hot face has some bare dimers, whose reactions are left out, and can outweigh those that are given.", "r²SCAN+rVV10": 0.43, "rev-vdW-DF2": 0.34, "optB88-vdW": 0.17, "HSE06-D3(BJ)": 0.28}, {"member": "Si(100)-(2×1), with one Cl on each dimer atom", "note": "SnCl₄ → SnCl₃* + Cl*, opening one of the face's Si–Si bonds. Its top is the highest structure on the lowest way through all that DFT's search calculated, and may be no true saddle.", "r²SCAN+rVV10": 1.71, "rev-vdW-DF2": 1.48, "optB88-vdW": 1.3, "HSE06-D3(BJ)": 1.73}, {"member": "Si(100)-(2×1), with one H on each dimer atom", "note": "Si–H* + SnCl₄ → Si–Cl* + SnHCl₃. Our H-terminated Si(100) is taken to keep all its H, but a dimer's loss of H₂ costs only 2.2 eV on average in r²SCAN+rVV10. So a hot face has some bare dimers, whose reactions are left out, and can outweigh those that are given.", "r²SCAN+rVV10": 0.63, "rev-vdW-DF2": 0.53, "optB88-vdW": 0.41, "HSE06-D3(BJ)": 0.47}, {"member": "Si(110), with one H on each top Si atom", "note": "Si–H* + SnCl₄ → Si–Cl* + SnHCl₃.", "r²SCAN+rVV10": 1.04, "rev-vdW-DF2": 0.92, "optB88-vdW": 0.8, "HSE06-D3(BJ)": 0.91}, {"member": "amorphous Al₂O₃ with 7.2 OH per nm²", "note": "O–H* + SnCl₄ → O–SnCl₃* + HCl. In r²SCAN+rVV10 its products lie 0.67 eV above that top, which can matter more to its rate.", "r²SCAN+rVV10": -1.07, "rev-vdW-DF2": -0.71, "optB88-vdW": -0.88, "HSE06-D3(BJ)": -1.06, "ωB97M-V": -0.96}, {"member": "amorphous HfO₂ with 6.7 OH per nm²", "note": "O–H* + SnCl₄ → O–SnCl₃* + HCl. Its saddle is very loose, or another motion's. Another reaction is quicker, but mostly turns back (SnCl₄ → SnCl₃* + Cl*).", "r²SCAN+rVV10": -0.74, "rev-vdW-DF2": -0.4, "optB88-vdW": -0.6, "HSE06-D3(BJ)": -0.73, "ωB97M-V": -0.64}, {"member": "amorphous SiO₂ with 4.1 OH per nm²", "note": "O–H* + SnCl₄ → O–SnCl₃* + HCl. In r²SCAN+rVV10 its products lie 0.29 eV above that top, which can matter more to its rate.", "r²SCAN+rVV10": 0.02, "rev-vdW-DF2": 0.15, "optB88-vdW": 0.02, "HSE06-D3(BJ)": 0.05, "ωB97M-V": 0.17}, {"member": "amorphous Si₂N₂O with 1.7 NH₂, 3.4 OH and 3.4 NH per nm²", "note": "N–H* + SnCl₄ → N–SnCl₃* + HCl. Its saddle is that of one stage of the reaction, and wasn't joined to the reactants and the product, so a higher one may lie on the way. In r²SCAN+rVV10 its products lie 0.60 eV above that top, which can matter more to its rate.", "r²SCAN+rVV10": -0.51, "rev-vdW-DF2": -0.27, "optB88-vdW": -0.43, "HSE06-D3(BJ)": -0.49, "ωB97M-V": -0.34}, {"member": "amorphous Si₃N₄ with 4.3 NH₂ and 4.3 NH per nm²", "note": "N–H* + SnCl₄ → N–SnCl₃* + HCl. Its saddle is very loose, or another motion's. In r²SCAN+rVV10 its products lie 0.39 eV above that top, which can matter more to its rate.", "r²SCAN+rVV10": -0.86, "rev-vdW-DF2": -0.66, "optB88-vdW": -0.82, "HSE06-D3(BJ)": -0.98, "ωB97M-V": -0.83}, {"member": "bare Si(100), with buckled dimers (p(2×2))", "note": "SnCl₄ → SnCl₃* + Cl*. A path with no barrier was found. The search for poses also met a reacted state (SnCl₄ → SnCl₂* + Cl* + Cl*) at about -5.5 eV in r²SCAN+rVV10, below the bound molecule and every product on the surface that is given. No path to it is given, so the molecule may be held more firmly than these values and rates suggest."}, {"member": "dried amorphous SiO₂, with strained, exposed Si and 1.4 free OH per nm²", "note": "SnCl₄ → SnCl₃* + Cl*, opening one of the face's Si–O bonds. Its top has no imaginary vibration among the atoms that were moved, so it's very flat, or needs more of the face to move.", "r²SCAN+rVV10": -0.28, "rev-vdW-DF2": -0.09, "optB88-vdW": -0.28, "HSE06-D3(BJ)": -0.33, "ωB97M-V": -0.3}, {"member": "methylated amorphous SiO₂ (a model of SiOCH), with 2.8 Si–CH₃ and 1.4 OH per nm²", "note": "O–H* + SnCl₄ → O–SnCl₃* + HCl.", "r²SCAN+rVV10": 0.21, "rev-vdW-DF2": 0.28, "optB88-vdW": 0.11, "HSE06-D3(BJ)": 0.17, "ωB97M-V": 0.35}]}, {"quantity": "the fastest reaction's barrier from the bound molecule, in eV", "methods_and_checks": ["Plane-wave PAW DFT on slabs in the DFT code. Learned potentials proposed the structures, r²SCAN+rVV10 converged them, and any other method is a single point on those. Energies have no zero-point terms. The fastest of the searched reactions is taken for each member, by transition-state theory at 250 °C and 10 Pa, so its sort can change along the series. No rate can exceed the gas's collisions with a site. A star marks what is bound to the surface, and an amorphous face is one small patch, whose sites may not be typical. A product can fall back until its by-product leaves, or until a further step uses it up, which is assumed to take a second. An H atom that splits off an arriving molecule on a metal is assumed not to return. This method's transition states missed our check against measurements: r²SCAN+rVV10 put 18 of 19, mostly of small molecules on silicon and metals, lower against the gas than experiments do, and was off by 0.38 eV on average (76% of their mean size, or 3.7 decades in a rate at 250 °C), and rev-vdW-DF2 by 0.30 eV (59%). A second check judged r²SCAN+rVV10's mean errors by pass marks that we fixed beforehand. Its measurements are mostly of small molecules, and its desorptions mostly of weakly bound ones, near 200 K. The 55 free-energy barriers to desorption from metals were 22% off, mostly too high, which passes, but is no better than guessing one value for all (rev-vdW-DF2 was 30% off, mostly too low, and misses). Without Au and Ag r²SCAN+rVV10's error is 32%, which would miss. The 31 on bare oxides and graphite were 18% off, which passes (rev-vdW-DF2 was 29% off, and misses). The 20 prefactors of desorption were 1.5 decades off, mostly too high, which only just passes, but is no better than guessing one value for all. The 16 free-energy barriers to a first reaction on metals were 26% off, mostly too low, which misses (rev-vdW-DF2 was 26% off, mostly too low, and misses). The 14 free-energy barriers to a layer's decomposition on metals were 51% off, mostly too high, which misses, and is no better than guessing one value for all (rev-vdW-DF2 was 50% off, and misses). The worst was four times too high, in a perfect layer that left its fragments no free site, and 3 more layers gave no value. The 10 chances that a precursor reacts at a collision were 4.2 decades off, too high in 8, which misses, and is no better than guessing one value for all (rev-vdW-DF2 was 4.0 decades off, too high in 8, and misses). About half of those references are our estimates from the dose that saturates a face, whereas the calculation is for its best site. The 12 chances that H₂ or CH₄ reacts at a collision with a metal were 1.6 decades off, too high in 12, which passes (rev-vdW-DF2 was 1.0 decades off, too high in 10, and passes). The 43 full layers' densities were 27% off, which misses. On metals the outcome was right for 42 of 43 molecules that react on heating, and 18 of 27 that leave whole, which misses. Another 5 of its slowest cases hadn't ended. No rate was checked for a precursor of Mo, Ru or Hf, on a native oxide, or for any precursor on a layer. These are calculated steps on ideal slabs, and no forecast of whether or where a film grows, even where the methods agree. A rule that we built on such steps called 22 of 50 published cases of selective deposition rightly (44%), where always saying “no selectivity” gets 25."], "members": [{"member": "Ge(100)-(2×1), with one H on each dimer atom", "note": "Ge–H* + SnCl₄ → Ge–Cl* + SnHCl₃. Our H-terminated Ge(100) is taken to keep all its H, but a dimer's loss of H₂ costs only 1.3 eV on average in r²SCAN+rVV10. So a hot face has some bare dimers, whose reactions are left out, and can outweigh those that are given.", "r²SCAN+rVV10": 0.88, "rev-vdW-DF2": 0.71, "optB88-vdW": 0.71, "HSE06-D3(BJ)": 0.92}, {"member": "Si(100)-(2×1), with one Cl on each dimer atom", "note": "SnCl₄ → SnCl₃* + Cl*, opening one of the face's Si–Si bonds. Its top is the highest structure on the lowest way through all that DFT's search calculated, and may be no true saddle.", "r²SCAN+rVV10": 2.04, "rev-vdW-DF2": 1.77, "optB88-vdW": 1.74, "HSE06-D3(BJ)": 2.14}, {"member": "Si(100)-(2×1), with one H on each dimer atom", "note": "Si–H* + SnCl₄ → Si–Cl* + SnHCl₃. Our H-terminated Si(100) is taken to keep all its H, but a dimer's loss of H₂ costs only 2.2 eV on average in r²SCAN+rVV10. So a hot face has some bare dimers, whose reactions are left out, and can outweigh those that are given.", "r²SCAN+rVV10": 1.01, "rev-vdW-DF2": 0.89, "optB88-vdW": 0.92, "HSE06-D3(BJ)": 1.04}, {"member": "Si(110), with one H on each top Si atom", "note": "Si–H* + SnCl₄ → Si–Cl* + SnHCl₃.", "r²SCAN+rVV10": 1.39, "rev-vdW-DF2": 1.26, "optB88-vdW": 1.28, "HSE06-D3(BJ)": 1.4}, {"member": "amorphous Al₂O₃ with 7.2 OH per nm²", "note": "O–H* + SnCl₄ → O–SnCl₃* + HCl. In r²SCAN+rVV10 its products lie 0.67 eV above that top, which can matter more to its rate.", "r²SCAN+rVV10": 0.53, "rev-vdW-DF2": 0.53, "optB88-vdW": 0.61, "HSE06-D3(BJ)": 0.59, "ωB97M-V": 0.68}, {"member": "amorphous HfO₂ with 6.7 OH per nm²", "note": "O–H* + SnCl₄ → O–SnCl₃* + HCl. Its saddle is very loose, or another motion's. Another reaction is quicker, but mostly turns back (SnCl₄ → SnCl₃* + Cl*).", "r²SCAN+rVV10": 1.5, "rev-vdW-DF2": 1.35, "optB88-vdW": 1.36, "HSE06-D3(BJ)": 1.55, "ωB97M-V": 1.55}, {"member": "amorphous SiO₂ with 4.1 OH per nm²", "note": "O–H* + SnCl₄ → O–SnCl₃* + HCl. In r²SCAN+rVV10 its products lie 0.29 eV above that top, which can matter more to its rate.", "r²SCAN+rVV10": 0.72, "rev-vdW-DF2": 0.76, "optB88-vdW": 0.89, "HSE06-D3(BJ)": 0.88, "ωB97M-V": 0.91}, {"member": "amorphous Si₂N₂O with 1.7 NH₂, 3.4 OH and 3.4 NH per nm²", "note": "N–H* + SnCl₄ → N–SnCl₃* + HCl. Its saddle is that of one stage of the reaction, and wasn't joined to the reactants and the product, so a higher one may lie on the way. In r²SCAN+rVV10 its products lie 0.60 eV above that top, which can matter more to its rate.", "r²SCAN+rVV10": 0.88, "rev-vdW-DF2": 0.83, "optB88-vdW": 0.86, "HSE06-D3(BJ)": 0.88, "ωB97M-V": 0.97}, {"member": "amorphous Si₃N₄ with 4.3 NH₂ and 4.3 NH per nm²", "note": "N–H* + SnCl₄ → N–SnCl₃* + HCl. Its saddle is very loose, or another motion's. In r²SCAN+rVV10 its products lie 0.39 eV above that top, which can matter more to its rate.", "r²SCAN+rVV10": 0.75, "rev-vdW-DF2": 0.72, "optB88-vdW": 0.76, "HSE06-D3(BJ)": 0.73, "ωB97M-V": 0.74}, {"member": "dried amorphous SiO₂, with strained, exposed Si and 1.4 free OH per nm²", "note": "SnCl₄ → SnCl₃* + Cl*, opening one of the face's Si–O bonds. Its top has no imaginary vibration among the atoms that were moved, so it's very flat, or needs more of the face to move.", "r²SCAN+rVV10": 0.61, "rev-vdW-DF2": 0.61, "optB88-vdW": 0.66, "HSE06-D3(BJ)": 0.63, "ωB97M-V": 0.6}, {"member": "methylated amorphous SiO₂ (a model of SiOCH), with 2.8 Si–CH₃ and 1.4 OH per nm²", "note": "O–H* + SnCl₄ → O–SnCl₃* + HCl.", "r²SCAN+rVV10": 0.79, "rev-vdW-DF2": 0.72, "optB88-vdW": 0.77, "HSE06-D3(BJ)": 0.84, "ωB97M-V": 0.96}], "agreement": {"margin": 0.03, "all methods": {"on_each_member's_sign": {"agree": 11, "disagree": 0}, "on_each_pair's_order": {"agree": 44, "disagree": 6, "too_close_to_tell": 5}}, "rev-vdW-DF2 against r²SCAN+rVV10": {"on_each_member's_sign": {"agree": 11, "disagree": 0}, "on_each_pair's_order": {"agree": 48, "disagree": 2, "too_close_to_tell": 5}, "mean_difference": -0.0864, "mean_absolute_difference_as_percent_of_the_mean_size": 9.3, "mean_absolute_difference_in_changes_between_members_as_percent_of_their_mean_size": 21.5}, "optB88-vdW against r²SCAN+rVV10": {"on_each_member's_sign": {"agree": 11, "disagree": 0}, "on_each_pair's_order": {"agree": 46, "disagree": 4, "too_close_to_tell": 5}, "mean_difference": -0.0491, "mean_absolute_difference_as_percent_of_the_mean_size": 10.5, "mean_absolute_difference_in_changes_between_members_as_percent_of_their_mean_size": 30.8}, "HSE06-D3(BJ) against r²SCAN+rVV10": {"on_each_member's_sign": {"agree": 11, "disagree": 0}, "on_each_pair's_order": {"agree": 51, "disagree": 1, "too_close_to_tell": 3}, "mean_difference": 0.0455, "mean_absolute_difference_as_percent_of_the_mean_size": 4.9, "mean_absolute_difference_in_changes_between_members_as_percent_of_their_mean_size": 11.1}, "ωB97M-V against r²SCAN+rVV10": {"on_each_member's_sign": {"agree": 7, "disagree": 0}, "on_each_pair's_order": {"agree": 18, "disagree": 1, "too_close_to_tell": 2}, "mean_difference": 0.09, "mean_absolute_difference_as_percent_of_the_mean_size": 11.6, "mean_absolute_difference_in_changes_between_members_as_percent_of_their_mean_size": 30.1}}}, {"quantity": "the fastest reaction's effective free-energy barrier G at 250 °C and 10 Pa, in eV, such that its rate for a site is (kT/h) exp(−G/kT)", "methods_and_checks": ["Plane-wave PAW DFT on slabs in the DFT code. Learned potentials proposed the structures, r²SCAN+rVV10 converged them, and any other method is a single point on those. Energies have no zero-point terms. The fastest of the searched reactions is taken for each member, by transition-state theory at 250 °C and 10 Pa, so its sort can change along the series. No rate can exceed the gas's collisions with a site. A star marks what is bound to the surface, and an amorphous face is one small patch, whose sites may not be typical. A product can fall back until its by-product leaves, or until a further step uses it up, which is assumed to take a second. An H atom that splits off an arriving molecule on a metal is assumed not to return. This method's transition states missed our check against measurements: r²SCAN+rVV10 put 18 of 19, mostly of small molecules on silicon and metals, lower against the gas than experiments do, and was off by 0.38 eV on average (76% of their mean size, or 3.7 decades in a rate at 250 °C), and rev-vdW-DF2 by 0.30 eV (59%). A second check judged r²SCAN+rVV10's mean errors by pass marks that we fixed beforehand. Its measurements are mostly of small molecules, and its desorptions mostly of weakly bound ones, near 200 K. The 55 free-energy barriers to desorption from metals were 22% off, mostly too high, which passes, but is no better than guessing one value for all (rev-vdW-DF2 was 30% off, mostly too low, and misses). Without Au and Ag r²SCAN+rVV10's error is 32%, which would miss. The 31 on bare oxides and graphite were 18% off, which passes (rev-vdW-DF2 was 29% off, and misses). The 20 prefactors of desorption were 1.5 decades off, mostly too high, which only just passes, but is no better than guessing one value for all. The 16 free-energy barriers to a first reaction on metals were 26% off, mostly too low, which misses (rev-vdW-DF2 was 26% off, mostly too low, and misses). The 14 free-energy barriers to a layer's decomposition on metals were 51% off, mostly too high, which misses, and is no better than guessing one value for all (rev-vdW-DF2 was 50% off, and misses). The worst was four times too high, in a perfect layer that left its fragments no free site, and 3 more layers gave no value. The 10 chances that a precursor reacts at a collision were 4.2 decades off, too high in 8, which misses, and is no better than guessing one value for all (rev-vdW-DF2 was 4.0 decades off, too high in 8, and misses). About half of those references are our estimates from the dose that saturates a face, whereas the calculation is for its best site. The 12 chances that H₂ or CH₄ reacts at a collision with a metal were 1.6 decades off, too high in 12, which passes (rev-vdW-DF2 was 1.0 decades off, too high in 10, and passes). The 43 full layers' densities were 27% off, which misses. On metals the outcome was right for 42 of 43 molecules that react on heating, and 18 of 27 that leave whole, which misses. Another 5 of its slowest cases hadn't ended. No rate was checked for a precursor of Mo, Ru or Hf, on a native oxide, or for any precursor on a layer. These are calculated steps on ideal slabs, and no forecast of whether or where a film grows, even where the methods agree. A rule that we built on such steps called 22 of 50 published cases of selective deposition rightly (44%), where always saying “no selectivity” gets 25."], "members": [{"member": "Ge(100)-(2×1), with one H on each dimer atom", "note": "Ge–H* + SnCl₄ → Ge–Cl* + SnHCl₃. In r²SCAN+rVV10 that rate is 10^-4.5 s⁻¹. Our H-terminated Ge(100) is taken to keep all its H, but a dimer's loss of H₂ costs only 1.3 eV on average in r²SCAN+rVV10. So a hot face has some bare dimers, whose reactions are left out, and can outweigh those that are given.", "r²SCAN+rVV10": 1.82, "rev-vdW-DF2": 1.72, "optB88-vdW": 1.56, "HSE06-D3(BJ)": 1.67}, {"member": "Si(100)-(2×1), with one Cl on each dimer atom", "note": "SnCl₄ → SnCl₃* + Cl*, opening one of the face's Si–Si bonds. Its top is the highest structure on the lowest way through all that DFT's search calculated, and may be no true saddle. No value is given, since a reaction is crossed far faster than any lasts, so that the rate would rest on what happens next."}, {"member": "Si(100)-(2×1), with one H on each dimer atom", "note": "Si–H* + SnCl₄ → Si–Cl* + SnHCl₃. In r²SCAN+rVV10 that rate is 10^-6.4 s⁻¹. Our H-terminated Si(100) is taken to keep all its H, but a dimer's loss of H₂ costs only 2.2 eV on average in r²SCAN+rVV10. So a hot face has some bare dimers, whose reactions are left out, and can outweigh those that are given.", "r²SCAN+rVV10": 2.01, "rev-vdW-DF2": 1.92, "optB88-vdW": 1.8, "HSE06-D3(BJ)": 1.86}, {"member": "Si(110), with one H on each top Si atom", "note": "Si–H* + SnCl₄ → Si–Cl* + SnHCl₃. In r²SCAN+rVV10 that rate is 10^-10.3 s⁻¹.", "r²SCAN+rVV10": 2.42, "rev-vdW-DF2": 2.3, "optB88-vdW": 2.19, "HSE06-D3(BJ)": 2.29}, {"member": "amorphous Al₂O₃ with 7.2 OH per nm²", "note": "O–H* + SnCl₄ → O–SnCl₃* + HCl. In r²SCAN+rVV10 its products lie 0.67 eV above that top, which can matter more to its rate. In r²SCAN+rVV10 that rate is 10^4.1 s⁻¹.", "r²SCAN+rVV10": 0.93, "rev-vdW-DF2": 1.0, "optB88-vdW": 0.94, "HSE06-D3(BJ)": 0.93, "ωB97M-V": 0.93}, {"member": "amorphous HfO₂ with 6.7 OH per nm²", "note": "O–H* + SnCl₄ → O–SnCl₃* + HCl. Its saddle is very loose, or another motion's. Another reaction is quicker, but mostly turns back (SnCl₄ → SnCl₃* + Cl*). In r²SCAN+rVV10 that rate is 10^-0.0 s⁻¹. Even unreacted, the molecule stays bound for over a second.", "r²SCAN+rVV10": 1.36, "rev-vdW-DF2": 1.21, "optB88-vdW": 1.22, "HSE06-D3(BJ)": 1.41, "ωB97M-V": 1.4}, {"member": "amorphous SiO₂ with 4.1 OH per nm²", "note": "O–H* + SnCl₄ → O–SnCl₃* + HCl. In r²SCAN+rVV10 its products lie 0.29 eV above that top, which can matter more to its rate. In r²SCAN+rVV10 that rate is 10^-0.1 s⁻¹.", "r²SCAN+rVV10": 1.37, "rev-vdW-DF2": 1.49, "optB88-vdW": 1.36, "HSE06-D3(BJ)": 1.4, "ωB97M-V": 1.51}, {"member": "amorphous Si₂N₂O with 1.7 NH₂, 3.4 OH and 3.4 NH per nm²", "note": "N–H* + SnCl₄ → N–SnCl₃* + HCl. Its saddle is that of one stage of the reaction, and wasn't joined to the reactants and the product, so a higher one may lie on the way. In r²SCAN+rVV10 its products lie 0.60 eV above that top, which can matter more to its rate. In r²SCAN+rVV10 that rate is 10^2.2 s⁻¹.", "r²SCAN+rVV10": 1.13, "rev-vdW-DF2": 1.26, "optB88-vdW": 1.1, "HSE06-D3(BJ)": 1.04, "ωB97M-V": 1.16}, {"member": "amorphous Si₃N₄ with 4.3 NH₂ and 4.3 NH per nm²", "note": "N–H* + SnCl₄ → N–SnCl₃* + HCl. Its saddle is very loose, or another motion's. In r²SCAN+rVV10 its products lie 0.39 eV above that top, which can matter more to its rate. In r²SCAN+rVV10 that rate is 10^4.1 s⁻¹.", "r²SCAN+rVV10": 0.92, "rev-vdW-DF2": 0.93, "optB88-vdW": 0.93, "HSE06-D3(BJ)": 0.92, "ωB97M-V": 0.92}, {"member": "bare Si(100), with buckled dimers (p(2×2))", "note": "SnCl₄ → SnCl₃* + Cl*. A path with no barrier was found. In r²SCAN+rVV10 that rate is 10^4.2 s⁻¹. The search for poses also met a reacted state (SnCl₄ → SnCl₂* + Cl* + Cl*) at about -5.5 eV in r²SCAN+rVV10, below the bound molecule and every product on the surface that is given. No path to it is given, so the molecule may be held more firmly than these values and rates suggest.", "r²SCAN+rVV10": 0.92, "rev-vdW-DF2": 0.92, "optB88-vdW": 0.92, "HSE06-D3(BJ)": 0.92}, {"member": "dried amorphous SiO₂, with strained, exposed Si and 1.4 free OH per nm²", "note": "SnCl₄ → SnCl₃* + Cl*, opening one of the face's Si–O bonds. Its top has no imaginary vibration among the atoms that were moved, so it's very flat, or needs more of the face to move. In r²SCAN+rVV10 that rate is 10^1.5 s⁻¹.", "r²SCAN+rVV10": 1.19, "rev-vdW-DF2": 1.38, "optB88-vdW": 1.19, "HSE06-D3(BJ)": 1.14, "ωB97M-V": 1.17}, {"member": "methylated amorphous SiO₂ (a model of SiOCH), with 2.8 Si–CH₃ and 1.4 OH per nm²", "note": "O–H* + SnCl₄ → O–SnCl₃* + HCl. In r²SCAN+rVV10 that rate is 10^-1.9 s⁻¹.", "r²SCAN+rVV10": 1.56, "rev-vdW-DF2": 1.63, "optB88-vdW": 1.45, "HSE06-D3(BJ)": 1.51, "ωB97M-V": 1.69}]}]}